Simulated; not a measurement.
{"material": "amorphous Zr₀.₇Si₀.₃O₁.₇₁N₀.₁₉ on 4H-SiC", "family": "amorphous insulators on GaN and silicon carbide", "design": {"channel": "4H-SiC", "host": "Zr", "guest": "Si", "share": 0.3, "nitrogen": 0.1}, "what": "one periodic stack of amorphous Zr₀.₇Si₀.₃O₁.₇₁N₀.₁₉ and 4H-SiC(0001), with two interfaces", "formula": "Zr24C120H24N8O68Si130", "method": "Quenched from the melt with the learned potential PET-MAD, and partly relaxed in r²SCAN with the channel's inner planes held. The barriers use this stack's line-up, HSE06 edges for the channel, and dielectric-dependent PBE0 edges for the vibrating glass. The channel is two mirrored halves, whose backs are capped with hydrogen and face each other across a gap.", "check_against_measurements": {"summary": "Barriers for holes were compared with 18 photoemission values from three groups, mostly of simple oxides on GaN. A change of insulator within one group's values was 0.63 eV off, against 1.03 eV for predicting no change, but among the metal oxides alone it was hardly better than predicting no change. Barriers for electrons failed the same check (1.6 eV off, no better than no change), and oxynitrides, the interface's own dipole and the other properties are unchecked.", "properties": {"barrier for holes": {"bar": "missed, with an error in a change of 0.63 eV, where 0.5 was allowed and predicting no change gives 1.03", "least_change_taken_as_resolved": "0.65 eV"}}, "failed": {"barrier for electrons": "an error in a change of 1.63 eV, against a bar of 0.50 and 1.60 for predicting no change"}}, "known_limit": "Against 12 measured cases on GaN and SiC, ten of this method's conduction edges were within about 0.8 eV, as often high as low. MgO's was about 3 eV too low, and that of an oxide of Al and Ti 1.5 eV too high. So a change in the barrier for electrons between insulators was no better than predicting none.", "caveats": ["By our own rule, a cell is partly crystallised if its cations' strongest Bragg peak is over half a perfect crystal's. Glassy ones have 0.15 to 0.4 of it, and some lie between.", "The hybrid's gaps of these glasses can miss those of real films by about 2 eV either way. Silica's is 9.9 eV against a measured 8.9 (Afanas'ev and Stesmans, 2000), and MgO's barriers on GaN are 2.3 eV for holes and 0.1 for electrons, against a measured 1.2 and 2.8 (Supardan and colleagues, 2019)."], "quench_ps": 13.8, "partly_crystallised": false, "strongest_bragg_peak_of_the_cations": 0.242, "barriers_ev": {"electrons": 0.852, "holes": 1.692}, "r2scan_gap_at_one_k_point_ev": 2.81, "largest_force_left_ev_angstrom": 0.089, "structure_from_learned_potential": {"lattice_angstrom": [[9.228, 5.328, 0.0], [-9.228, 5.328, 0.0], [0.0, 0.0, 44.641]], "sites_fractional": [["Si", 0.0016, 0.499, 0.6123], ["Si", 0.1666, 0.8375, 0.6139], ["Si", 0.0009, 0.0043, 0.6137], ["Si", 0.1642, 0.3351, 0.6157], ["Si", 0.3328, 0.6718, 0.6137], ["Si", 0.3341, 0.1697, 0.6139], ["Si", 0.5034, 0.5041, 0.6147], ["Si", 0.6623, 0.8357, 0.6148], ["Si", 0.4977, 0.0035, 0.6145], ["Si", 0.6668, 0.3418, 0.6148], ["Si", 0.8436, 0.6719, 0.6143], ["Si", 0.8325, 0.1695, 0.6136], ["C", 0.1674, 0.6703, 0.5995], ["C", 0.3326, 0.0025, 0.5997], ["C", 0.1677, 0.1714, 0.6004], ["C", 0.3338, 0.503, 0.6019], ["C", 0.4987, 0.8364, 0.5994], ["C", 0.5005, 0.3378, 0.5997], ["C", 0.6714, 0.6712, 0.6016], ["C", 0.8306, 0.0006, 0.6003], ["C", 0.6658, 0.1725, 0.6013], ["C", 0.8346, 0.5023, 0.5997], ["C", 0.0023, 0.8387, 0.5994], ["C", 0.0002, 0.3323, 0.5989], ["Si", 0.1672, 0.6678, 0.5574], ["Si", 0.333, 0.0001, 0.5576], ["Si", 0.1668, 0.1678, 0.5579], ["Si", 0.3332, 0.5001, 0.5582], ["Si", 0.4996, 0.8339, 0.5574], ["Si", 0.5001, 0.3341, 0.5576], ["Si", 0.6678, 0.6677, 0.5582], ["Si", 0.8325, 0.9997, 0.5578], ["Si", 0.6664, 0.168, 0.5581], ["Si", 0.833, 0.5, 0.5575], ["Si", 0.0003, 0.8343, 0.5574], ["Si", 0.0001, 0.3326, 0.5573], ["C", 0.1667, 0.5, 0.5435], ["C", 0.3333, 0.8333, 0.5435], ["C", 0.1667, 1.0, 0.5435], ["C", 0.3333, 0.3333, 0.5435], ["C", 0.5, 0.6667, 0.5435], ["C", 0.5, 0.1667, 0.5435], ["C", 0.6667, 0.5, 0.5435], ["C", 0.8333, 0.8333, 0.5435], ["C", 0.6667, 1.0, 0.5435], ["C", 0.8333, 0.3333, 0.5435], ["C", 0.0, 0.6667, 0.5435], ["C", 0.0, 0.1667, 0.5435], ["Si", 0.1667, 0.5, 0.5011], ["Si", 0.3333, 0.8333, 0.5011], ["Si", 0.1667, 1.0, 0.5011], ["Si", 0.3333, 0.3333, 0.5011], ["Si", 0.5, 0.6667, 0.5011], ["Si", 0.5, 0.1667, 0.5011], ["Si", 0.6667, 0.5, 0.5011], ["Si", 0.8333, 0.8333, 0.5011], ["Si", 0.6667, 1.0, 0.5011], ["Si", 0.8333, 0.3333, 0.5011], ["Si", 0.0, 0.6667, 0.5011], ["Si", 0.0, 0.1667, 0.5011], ["C", 0.1667, 0.6667, 0.4869], ["C", 0.3333, 0.0, 0.4869], ["C", 0.1667, 0.1667, 0.4869], ["C", 0.3333, 0.5, 0.4869], ["C", 0.5, 0.8333, 0.4869], ["C", 0.5, 0.3333, 0.4869], ["C", 0.6667, 0.6667, 0.4869], ["C", 0.8333, 0.0, 0.4869], ["C", 0.6667, 0.1667, 0.4869], ["C", 0.8333, 0.5, 0.4869], ["C", 0.0, 0.8333, 0.4869], ["C", 0.0, 0.3333, 0.4869], ["Si", 0.1667, 0.6667, 0.4447], ["Si", 0.3333, 0.0, 0.4447], ["Si", 0.1667, 0.1667, 0.4447], ["Si", 0.3333, 0.5, 0.4447], ["Si", 0.5, 0.8333, 0.4447], ["Si", 0.5, 0.3333, 0.4447], ["Si", 0.6667, 0.6667, 0.4447], ["Si", 0.8333, 0.0, 0.4447], ["Si", 0.6667, 0.1667, 0.4447], ["Si", 0.8333, 0.5, 0.4447], ["Si", 0.0, 0.8333, 0.4447], ["Si", 0.0, 0.3333, 0.4447], ["C", 1.0, 0.5, 0.4307], ["C", 0.1667, 0.8333, 0.4307], ["C", 0.0, 0.0, 0.4307], ["C", 0.1667, 0.3333, 0.4307], ["C", 0.3333, 0.6667, 0.4307], ["C", 0.3333, 0.1667, 0.4307], ["C", 0.5, 0.5, 0.4307], ["C", 0.6667, 0.8333, 0.4307], ["C", 0.5, 1.0, 0.4307], ["C", 0.6667, 0.3333, 0.4307], ["C", 0.8333, 0.6667, 0.4307], ["C", 0.8333, 0.1667, 0.4307], ["Si", 1.0, 0.5, 0.3883], ["Si", 0.1667, 0.8333, 0.3883], ["Si", 0.0, 0.0, 0.3883], ["Si", 0.1667, 0.3333, 0.3883], ["Si", 0.3333, 0.6667, 0.3883], ["Si", 0.3333, 0.1667, 0.3883], ["Si", 0.5, 0.5, 0.3883], ["Si", 0.6667, 0.8333, 0.3883], ["Si", 0.5, 1.0, 0.3883], ["Si", 0.6667, 0.3333, 0.3883], ["Si", 0.8333, 0.6667, 0.3883], ["Si", 0.8333, 0.1667, 0.3883], ["C", 0.1667, 0.6667, 0.3741], ["C", 0.3333, 0.0, 0.3741], ["C", 0.1667, 0.1667, 0.3741], ["C", 0.3333, 0.5, 0.3741], ["C", 0.5, 0.8333, 0.3741], ["C", 0.5, 0.3333, 0.3741], ["C", 0.6667, 0.6667, 0.3741], ["C", 0.8333, 0.0, 0.3741], ["C", 0.6667, 0.1667, 0.3741], ["C", 0.8333, 0.5, 0.3741], ["C", 0.0, 0.8333, 0.3741], ["C", 0.0, 0.3333, 0.3741], ["H", 0.1667, 0.6667, 0.3502], ["H", 0.3333, 0.0, 0.3502], ["H", 0.1667, 0.1667, 0.3502], ["H", 0.3333, 0.5, 0.3502], ["H", 0.5, 0.8333, 0.3502], ["H", 0.5, 0.3333, 0.3502], ["H", 0.6667, 0.6667, 0.3502], ["H", 0.8333, 0.0, 0.3502], ["H", 0.6667, 0.1667, 0.3502], ["H", 0.8333, 0.5, 0.3502], ["H", 0.0, 0.8333, 0.3502], ["H", 0.0, 0.3333, 0.3502], ["Si", 0.0024, 0.5007, 0.9988], ["Si", 0.1663, 0.8406, 0.9991], ["Si", 0.9987, 0.0038, 0.9989], ["Si", 0.1681, 0.3354, 0.0], ["Si", 0.3371, 0.6707, 0.999], ["Si", 0.3363, 0.1726, 0.9998], ["Si", 0.5031, 0.5046, 0.0014], ["Si", 0.669, 0.8345, 0.0014], ["Si", 0.5026, 0.9992, 0.9965], ["Si", 0.6653, 0.3332, 0.0029], ["Si", 0.8373, 0.6725, 0.9992], ["Si", 0.8372, 0.1674, 0.9998], ["C", 0.1686, 0.671, 0.0122], ["C", 0.3373, 0.0038, 0.0124], ["C", 0.1672, 0.1681, 0.0133], ["C", 0.3342, 0.5034, 0.0139], ["C", 0.5006, 0.8349, 0.0136], ["C", 0.5001, 0.3362, 0.0152], ["C", 0.6704, 0.6687, 0.0147], ["C", 0.8351, 0.0021, 0.0146], ["C", 0.6679, 0.1654, 0.0133], ["C", 0.8356, 0.5027, 0.0134], ["C", 0.0008, 0.8386, 0.0142], ["C", 0.0016, 0.3355, 0.014], ["Si", 0.1671, 0.6676, 0.0556], ["Si", 0.3343, 0.0005, 0.0555], ["Si", 0.1664, 0.1663, 0.0561], ["Si", 0.3333, 0.5009, 0.0564], ["Si", 0.4995, 0.8337, 0.056], ["Si", 0.4996, 0.3336, 0.057], ["Si", 0.6677, 0.667, 0.0566], ["Si", 0.8341, 0.0004, 0.0566], ["Si", 0.6666, 0.1655, 0.0561], ["Si", 0.8343, 0.5009, 0.0562], ["Si", 1.0, 0.8346, 0.0563], ["Si", 0.0001, 0.3337, 0.0563], ["C", 0.1667, 0.5, 0.0704], ["C", 0.3333, 0.8333, 0.0704], ["C", 0.1667, 1.0, 0.0704], ["C", 0.3333, 0.3333, 0.0704], ["C", 0.5, 0.6667, 0.0704], ["C", 0.5, 0.1667, 0.0704], ["C", 0.6667, 0.5, 0.0704], ["C", 0.8333, 0.8333, 0.0704], ["C", 0.6667, 1.0, 0.0704], ["C", 0.8333, 0.3333, 0.0704], ["C", 0.0, 0.6667, 0.0704], ["C", 0.0, 0.1667, 0.0704], ["Si", 0.1667, 0.5, 0.1128], ["Si", 0.3333, 0.8333, 0.1128], ["Si", 0.1667, 1.0, 0.1128], ["Si", 0.3333, 0.3333, 0.1128], ["Si", 0.5, 0.6667, 0.1128], ["Si", 0.5, 0.1667, 0.1128], ["Si", 0.6667, 0.5, 0.1128], ["Si", 0.8333, 0.8333, 0.1128], ["Si", 0.6667, 1.0, 0.1128], ["Si", 0.8333, 0.3333, 0.1128], ["Si", 0.0, 0.6667, 0.1128], ["Si", 0.0, 0.1667, 0.1128], ["C", 0.1667, 0.6667, 0.1269], ["C", 0.3333, 0.0, 0.1269], ["C", 0.1667, 0.1667, 0.1269], ["C", 0.3333, 0.5, 0.1269], ["C", 0.5, 0.8333, 0.1269], ["C", 0.5, 0.3333, 0.1269], ["C", 0.6667, 0.6667, 0.1269], ["C", 0.8333, 0.0, 0.1269], ["C", 0.6667, 0.1667, 0.1269], ["C", 0.8333, 0.5, 0.1269], ["C", 0.0, 0.8333, 0.1269], ["C", 0.0, 0.3333, 0.1269], ["Si", 0.1667, 0.6667, 0.1692], ["Si", 0.3333, 0.0, 0.1692], ["Si", 0.1667, 0.1667, 0.1692], ["Si", 0.3333, 0.5, 0.1692], ["Si", 0.5, 0.8333, 0.1692], ["Si", 0.5, 0.3333, 0.1692], ["Si", 0.6667, 0.6667, 0.1692], ["Si", 0.8333, 0.0, 0.1692], ["Si", 0.6667, 0.1667, 0.1692], ["Si", 0.8333, 0.5, 0.1692], ["Si", 0.0, 0.8333, 0.1692], ["Si", 0.0, 0.3333, 0.1692], ["C", 1.0, 0.5, 0.1832], ["C", 0.1667, 0.8333, 0.1832], ["C", 0.0, 0.0, 0.1832], ["C", 0.1667, 0.3333, 0.1832], ["C", 0.3333, 0.6667, 0.1832], ["C", 0.3333, 0.1667, 0.1832], ["C", 0.5, 0.5, 0.1832], ["C", 0.6667, 0.8333, 0.1832], ["C", 0.5, 1.0, 0.1832], ["C", 0.6667, 0.3333, 0.1832], ["C", 0.8333, 0.6667, 0.1832], ["C", 0.8333, 0.1667, 0.1832], ["Si", 1.0, 0.5, 0.2256], ["Si", 0.1667, 0.8333, 0.2256], ["Si", 0.0, 0.0, 0.2256], ["Si", 0.1667, 0.3333, 0.2256], ["Si", 0.3333, 0.6667, 0.2256], ["Si", 0.3333, 0.1667, 0.2256], ["Si", 0.5, 0.5, 0.2256], ["Si", 0.6667, 0.8333, 0.2256], ["Si", 0.5, 1.0, 0.2256], ["Si", 0.6667, 0.3333, 0.2256], ["Si", 0.8333, 0.6667, 0.2256], ["Si", 0.8333, 0.1667, 0.2256], ["C", 0.1667, 0.6667, 0.2397], ["C", 0.3333, 0.0, 0.2397], ["C", 0.1667, 0.1667, 0.2397], ["C", 0.3333, 0.5, 0.2397], ["C", 0.5, 0.8333, 0.2397], ["C", 0.5, 0.3333, 0.2397], ["C", 0.6667, 0.6667, 0.2397], ["C", 0.8333, 0.0, 0.2397], ["C", 0.6667, 0.1667, 0.2397], ["C", 0.8333, 0.5, 0.2397], ["C", 0.0, 0.8333, 0.2397], ["C", 0.0, 0.3333, 0.2397], ["H", 0.1667, 0.6667, 0.2637], ["H", 0.3333, 0.0, 0.2637], ["H", 0.1667, 0.1667, 0.2637], ["H", 0.3333, 0.5, 0.2637], ["H", 0.5, 0.8333, 0.2637], ["H", 0.5, 0.3333, 0.2637], ["H", 0.6667, 0.6667, 0.2637], ["H", 0.8333, 0.0, 0.2637], ["H", 0.6667, 0.1667, 0.2637], ["H", 0.8333, 0.5, 0.2637], ["H", 0.0, 0.8333, 0.2637], ["H", 0.0, 0.3333, 0.2637], ["Zr", 0.2829, 0.3683, 0.839], ["O", 0.8732, 0.6722, 0.6507], ["O", 0.0849, 0.633, 0.8436], ["O", 0.1527, 0.8327, 0.6506], ["O", 0.8497, 0.6902, 0.851], ["Si", 0.6045, 0.4551, 0.6736], ["Zr", 0.0887, 0.6162, 0.7978], ["N", 0.0046, 0.4946, 0.9597], ["O", 0.1592, 0.6387, 0.902], ["O", 0.3483, 0.3699, 0.7922], ["O", 0.0205, 0.9441, 0.8288], ["O", 0.4858, 0.8424, 0.8871], ["Zr", 0.1926, 0.9374, 0.8133], ["O", 0.619, 0.3467, 0.8644], ["O", 0.4644, 0.6833, 0.7853], ["O", 0.813, 0.1292, 0.7594], ["Zr", 0.6634, 0.0266, 0.726], ["O", 0.0181, 0.3184, 0.7089], ["O", 0.3259, 0.4444, 0.9203], ["O", 0.521, 0.2965, 0.7697], ["O", 0.8173, 0.9891, 0.703], ["O", 0.3084, 0.5782, 0.7121], ["O", 0.6585, 0.3617, 0.6521], ["O", 0.169, 0.3361, 0.9635], ["O", 0.6735, 0.5841, 0.7552], ["Zr", 0.4385, 0.1197, 0.6834], ["O", 0.0656, 0.6383, 0.6935], ["O", 0.0442, 0.7666, 0.786], ["O", 0.7848, 0.8846, 0.8613], ["O", 0.4989, 0.3331, 0.6982], ["O", 0.2784, 0.027, 0.7101], ["Si", 0.7035, 0.2705, 0.8799], ["Zr", 0.6591, 0.5597, 0.8769], ["Zr", 0.1465, 0.5088, 0.6829], ["O", 0.9886, 0.8239, 0.6999], ["Zr", 0.3867, 0.1431, 0.8676], ["O", 0.7397, 0.783, 0.8066], ["Zr", 0.6864, 0.9976, 0.8648], ["O", 0.3228, 0.1018, 0.9122], ["O", 0.6207, 0.1857, 0.7138], ["Si", 0.5017, 0.5171, 0.9294], ["N", 0.4882, 0.9893, 0.6527], ["Si", 0.3686, 0.2245, 0.7876], ["O", 0.3063, 0.5611, 0.8471], ["O", 0.3496, 0.1936, 0.963], ["Si", 0.8987, 0.0798, 0.9378], ["O", 0.6688, 0.8341, 0.9653], ["O", 0.5366, 0.52, 0.8383], ["Si", 0.9097, 0.2534, 0.8284], ["Si", 0.0164, 0.7338, 0.6735], ["Si", 0.8533, 0.8322, 0.8354], ["N", 0.507, 0.9966, 0.9575], ["Zr", 0.6544, 0.9238, 0.7899], ["O", 0.0289, 0.189, 0.9154], ["Zr", 0.368, 0.7166, 0.7456], ["O", 0.282, 0.7968, 0.8088], ["N", 0.3507, 0.1641, 0.8233], ["O", 0.7148, 0.5675, 0.6988], ["O", 0.2484, 0.9142, 0.8597], ["Si", 0.0001, 0.844, 0.9468], ["O", 0.3451, 0.1699, 0.6499], ["Zr", 0.7893, 0.7829, 0.7241], ["O", 0.342, 0.6859, 0.652], ["Zr", 0.3372, 0.7558, 0.8518], ["O", 0.8515, 0.1584, 0.9633], ["Zr", 0.653, 0.397, 0.7347], ["O", 0.0024, 0.0161, 0.6501], ["O", 0.3423, 0.6709, 0.9606], ["N", 0.593, 0.6665, 0.9088], ["O", 0.0259, 0.8505, 0.9111], ["O", 0.5524, 0.1068, 0.885], ["Zr", 0.9684, 0.1446, 0.6769], ["O", 0.8382, 0.1682, 0.6504], ["N", 0.8566, 0.6842, 0.9605], ["O", 0.1475, 0.8565, 0.9628], ["O", 0.8472, 0.5611, 0.898], ["N", 0.9905, 0.9993, 0.958], ["O", 0.8053, 0.081, 0.8184], ["O", 0.1567, 0.5192, 0.7669], ["O", 0.5207, 0.5101, 0.6517], ["O", 0.5558, 0.4079, 0.9168], ["Zr", 0.9625, 0.343, 0.7537], ["O", 0.1509, 0.3359, 0.6531], ["Zr", 0.2254, 0.2202, 0.9263], ["O", 0.4894, 0.8542, 0.7019], ["O", 0.6516, 0.8293, 0.746], ["Zr", 0.0381, 0.7157, 0.8803], ["O", 0.2883, 0.2648, 0.8768], ["O", 0.5082, 0.5158, 0.9653], ["O", 0.9416, 0.8897, 0.7508], ["O", 0.7344, 0.2928, 0.9159], ["Si", 0.4888, 0.8403, 0.6655], ["Zr", 0.5626, 0.576, 0.7932], ["O", 0.5208, 0.9511, 0.762], ["Zr", 0.5136, 0.1642, 0.9354], ["O", 0.0161, 0.4946, 0.6476], ["Zr", 0.1777, 0.5193, 0.9349], ["O", 0.6285, 0.8299, 0.6515], ["O", 0.2275, 0.7803, 0.7455], ["O", 0.2443, 0.069, 0.7722], ["O", 0.7546, 0.9979, 0.9153], ["N", 0.8168, 0.2392, 0.8605], ["O", 0.8516, 0.4361, 0.7451], ["Zr", 0.824, 0.4887, 0.9407], ["O", 0.9279, 0.3721, 0.8024], ["Zr", 0.1316, 0.8961, 0.7392], ["Zr", 0.5564, 0.8356, 0.9303], ["O", 0.6552, 0.3314, 0.9661], ["O", 0.0729, 0.2798, 0.8331], ["O", 0.5404, 0.8952, 0.8309]]}, "structure_after_r2scan": {"lattice_angstrom": [[9.228, 5.328, 0.0], [-9.228, 5.328, 0.0], [0.0, 0.0, 44.641]], "sites_fractional": [["Si", 0.9998, 0.4965, 0.6125], ["Si", 0.165, 0.8341, 0.6136], ["Si", 0.9995, 0.0009, 0.6135], ["Si", 0.1626, 0.3318, 0.6155], ["Si", 0.3311, 0.6679, 0.6134], ["Si", 0.3331, 0.1659, 0.614], ["Si", 0.5024, 0.5002, 0.6148], ["Si", 0.6609, 0.8319, 0.6145], ["Si", 0.4965, 0.9996, 0.6142], ["Si", 0.6658, 0.3381, 0.6144], ["Si", 0.8417, 0.6684, 0.6142], ["Si", 0.8311, 0.1662, 0.6135], ["C", 0.1661, 0.6674, 0.5995], ["C", 0.3315, 0.9994, 0.5996], ["C", 0.1669, 0.1685, 0.6005], ["C", 0.333, 0.4998, 0.602], ["C", 0.4976, 0.833, 0.5992], ["C", 0.4991, 0.3344, 0.5998], ["C", 0.6699, 0.668, 0.6017], ["C", 0.8294, 0.9977, 0.6003], ["C", 0.6647, 0.1691, 0.6012], ["C", 0.8333, 0.4995, 0.5996], ["C", 0.0007, 0.8356, 0.5993], ["C", 0.9987, 0.33, 0.5991], ["Si", 0.167, 0.6672, 0.5574], ["Si", 0.3328, 0.9995, 0.5576], ["Si", 0.1668, 0.1673, 0.5579], ["Si", 0.333, 0.4994, 0.5582], ["Si", 0.4993, 0.8333, 0.5573], ["Si", 0.4998, 0.3335, 0.5576], ["Si", 0.6677, 0.6671, 0.5582], ["Si", 0.8323, 0.9992, 0.5578], ["Si", 0.6662, 0.1674, 0.558], ["Si", 0.8329, 0.4995, 0.5575], ["Si", 0.0001, 0.8338, 0.5574], ["Si", 0.9998, 0.3322, 0.5573], ["C", 0.1667, 0.5, 0.5435], ["C", 0.3333, 0.8333, 0.5435], ["C", 0.1667, 1.0, 0.5435], ["C", 0.3333, 0.3333, 0.5435], ["C", 0.5, 0.6667, 0.5435], ["C", 0.5, 0.1667, 0.5435], ["C", 0.6667, 0.5, 0.5435], ["C", 0.8333, 0.8333, 0.5435], ["C", 0.6667, 1.0, 0.5435], ["C", 0.8333, 0.3333, 0.5435], ["C", 0.0, 0.6667, 0.5435], ["C", 0.0, 0.1667, 0.5435], ["Si", 0.1667, 0.5, 0.5011], ["Si", 0.3333, 0.8333, 0.5011], ["Si", 0.1667, 1.0, 0.5011], ["Si", 0.3333, 0.3333, 0.5011], ["Si", 0.5, 0.6667, 0.5011], ["Si", 0.5, 0.1667, 0.5011], ["Si", 0.6667, 0.5, 0.5011], ["Si", 0.8333, 0.8333, 0.5011], ["Si", 0.6667, 1.0, 0.5011], ["Si", 0.8333, 0.3333, 0.5011], ["Si", 0.0, 0.6667, 0.5011], ["Si", 0.0, 0.1667, 0.5011], ["C", 0.1667, 0.6667, 0.4869], ["C", 0.3333, 0.0, 0.4869], ["C", 0.1667, 0.1667, 0.4869], ["C", 0.3333, 0.5, 0.4869], ["C", 0.5, 0.8333, 0.4869], ["C", 0.5, 0.3333, 0.4869], ["C", 0.6667, 0.6667, 0.4869], ["C", 0.8333, 0.0, 0.4869], ["C", 0.6667, 0.1667, 0.4869], ["C", 0.8333, 0.5, 0.4869], ["C", 0.0, 0.8333, 0.4869], ["C", 0.0, 0.3333, 0.4869], ["Si", 0.1667, 0.6667, 0.4447], ["Si", 0.3333, 0.0, 0.4447], ["Si", 0.1667, 0.1667, 0.4447], ["Si", 0.3333, 0.5, 0.4447], ["Si", 0.5, 0.8333, 0.4447], ["Si", 0.5, 0.3333, 0.4447], ["Si", 0.6667, 0.6667, 0.4447], ["Si", 0.8333, 0.0, 0.4447], ["Si", 0.6667, 0.1667, 0.4447], ["Si", 0.8333, 0.5, 0.4447], ["Si", 0.0, 0.8333, 0.4447], ["Si", 0.0, 0.3333, 0.4447], ["C", 1.0, 0.5, 0.4307], ["C", 0.1667, 0.8333, 0.4307], ["C", 0.0, 0.0, 0.4307], ["C", 0.1667, 0.3333, 0.4307], ["C", 0.3333, 0.6667, 0.4307], ["C", 0.3333, 0.1667, 0.4307], ["C", 0.5, 0.5, 0.4307], ["C", 0.6667, 0.8333, 0.4307], ["C", 0.5, 1.0, 0.4307], ["C", 0.6667, 0.3333, 0.4307], ["C", 0.8333, 0.6667, 0.4307], ["C", 0.8333, 0.1667, 0.4307], ["Si", 1.0, 0.5, 0.3883], ["Si", 0.1667, 0.8333, 0.3883], ["Si", 0.0, 0.0, 0.3883], ["Si", 0.1667, 0.3333, 0.3883], ["Si", 0.3333, 0.6667, 0.3883], ["Si", 0.3333, 0.1667, 0.3883], ["Si", 0.5, 0.5, 0.3883], ["Si", 0.6667, 0.8333, 0.3883], ["Si", 0.5, 1.0, 0.3883], ["Si", 0.6667, 0.3333, 0.3883], ["Si", 0.8333, 0.6667, 0.3883], ["Si", 0.8333, 0.1667, 0.3883], ["C", 0.1667, 0.6667, 0.3741], ["C", 0.3333, 0.0, 0.3741], ["C", 0.1667, 0.1667, 0.3741], ["C", 0.3333, 0.5, 0.3741], ["C", 0.5, 0.8333, 0.3741], ["C", 0.5, 0.3333, 0.3741], ["C", 0.6667, 0.6667, 0.3741], ["C", 0.8333, 0.0, 0.3741], ["C", 0.6667, 0.1667, 0.3741], ["C", 0.8333, 0.5, 0.3741], ["C", 0.0, 0.8333, 0.3741], ["C", 0.0, 0.3333, 0.3741], ["H", 0.1667, 0.6667, 0.3502], ["H", 0.3333, 0.0, 0.3502], ["H", 0.1667, 0.1667, 0.3502], ["H", 0.3333, 0.5, 0.3502], ["H", 0.5, 0.8333, 0.3502], ["H", 0.5, 0.3333, 0.3502], ["H", 0.6667, 0.6667, 0.3502], ["H", 0.8333, 0.0, 0.3502], ["H", 0.6667, 0.1667, 0.3502], ["H", 0.8333, 0.5, 0.3502], ["H", 0.0, 0.8333, 0.3502], ["H", 0.0, 0.3333, 0.3502], ["Si", 0.0016, 0.4972, 0.9988], ["Si", 0.1654, 0.8375, 0.9994], ["Si", 0.9975, 0.9997, 0.9991], ["Si", 0.1668, 0.3319, 1.0], ["Si", 0.3358, 0.667, 0.9991], ["Si", 0.3351, 0.1693, 0.9998], ["Si", 0.5018, 0.5012, 0.0015], ["Si", 0.6676, 0.8313, 0.0014], ["Si", 0.5014, 0.9959, 0.9969], ["Si", 0.6638, 0.3296, 0.0027], ["Si", 0.8358, 0.6687, 0.9993], ["Si", 0.8364, 0.164, 0.9998], ["C", 0.168, 0.6685, 0.0122], ["C", 0.336, 0.0011, 0.0126], ["C", 0.1662, 0.1651, 0.0133], ["C", 0.3332, 0.5001, 0.0139], ["C", 0.4997, 0.8317, 0.0137], ["C", 0.4993, 0.3335, 0.0151], ["C", 0.6689, 0.6658, 0.0147], ["C", 0.834, 0.9991, 0.0146], ["C", 0.6679, 0.1632, 0.0133], ["C", 0.8342, 0.4992, 0.0133], ["C", 0.9998, 0.8352, 0.0144], ["C", 0.0007, 0.3322, 0.014], ["Si", 0.1671, 0.6671, 0.0556], ["Si", 0.334, 0.0001, 0.0556], ["Si", 0.1662, 0.1658, 0.056], ["Si", 0.3331, 0.5003, 0.0563], ["Si", 0.4992, 0.833, 0.0561], ["Si", 0.4994, 0.3331, 0.0569], ["Si", 0.6675, 0.6665, 0.0566], ["Si", 0.8339, 0.9999, 0.0565], ["Si", 0.6667, 0.1651, 0.056], ["Si", 0.8339, 0.5001, 0.0561], ["Si", 0.9996, 0.8341, 0.0563], ["Si", 0.9998, 0.3331, 0.0562], ["C", 0.1667, 0.5, 0.0704], ["C", 0.3333, 0.8333, 0.0704], ["C", 0.1667, 1.0, 0.0704], ["C", 0.3333, 0.3333, 0.0704], ["C", 0.5, 0.6667, 0.0704], ["C", 0.5, 0.1667, 0.0704], ["C", 0.6667, 0.5, 0.0704], ["C", 0.8333, 0.8333, 0.0704], ["C", 0.6667, 1.0, 0.0704], ["C", 0.8333, 0.3333, 0.0704], ["C", 0.0, 0.6667, 0.0704], ["C", 0.0, 0.1667, 0.0704], ["Si", 0.1667, 0.5, 0.1128], ["Si", 0.3333, 0.8333, 0.1128], ["Si", 0.1667, 1.0, 0.1128], ["Si", 0.3333, 0.3333, 0.1128], ["Si", 0.5, 0.6667, 0.1128], ["Si", 0.5, 0.1667, 0.1128], ["Si", 0.6667, 0.5, 0.1128], ["Si", 0.8333, 0.8333, 0.1128], ["Si", 0.6667, 1.0, 0.1128], ["Si", 0.8333, 0.3333, 0.1128], ["Si", 0.0, 0.6667, 0.1128], ["Si", 0.0, 0.1667, 0.1128], ["C", 0.1667, 0.6667, 0.1269], ["C", 0.3333, 0.0, 0.1269], ["C", 0.1667, 0.1667, 0.1269], ["C", 0.3333, 0.5, 0.1269], ["C", 0.5, 0.8333, 0.1269], ["C", 0.5, 0.3333, 0.1269], ["C", 0.6667, 0.6667, 0.1269], ["C", 0.8333, 0.0, 0.1269], ["C", 0.6667, 0.1667, 0.1269], ["C", 0.8333, 0.5, 0.1269], ["C", 0.0, 0.8333, 0.1269], ["C", 0.0, 0.3333, 0.1269], ["Si", 0.1667, 0.6667, 0.1692], ["Si", 0.3333, 0.0, 0.1692], ["Si", 0.1667, 0.1667, 0.1692], ["Si", 0.3333, 0.5, 0.1692], ["Si", 0.5, 0.8333, 0.1692], ["Si", 0.5, 0.3333, 0.1692], ["Si", 0.6667, 0.6667, 0.1692], ["Si", 0.8333, 0.0, 0.1692], ["Si", 0.6667, 0.1667, 0.1692], ["Si", 0.8333, 0.5, 0.1692], ["Si", 0.0, 0.8333, 0.1692], ["Si", 0.0, 0.3333, 0.1692], ["C", 1.0, 0.5, 0.1832], ["C", 0.1667, 0.8333, 0.1832], ["C", 0.0, 0.0, 0.1832], ["C", 0.1667, 0.3333, 0.1832], ["C", 0.3333, 0.6667, 0.1832], ["C", 0.3333, 0.1667, 0.1832], ["C", 0.5, 0.5, 0.1832], ["C", 0.6667, 0.8333, 0.1832], ["C", 0.5, 1.0, 0.1832], ["C", 0.6667, 0.3333, 0.1832], ["C", 0.8333, 0.6667, 0.1832], ["C", 0.8333, 0.1667, 0.1832], ["Si", 1.0, 0.5, 0.2256], ["Si", 0.1667, 0.8333, 0.2256], ["Si", 0.0, 0.0, 0.2256], ["Si", 0.1667, 0.3333, 0.2256], ["Si", 0.3333, 0.6667, 0.2256], ["Si", 0.3333, 0.1667, 0.2256], ["Si", 0.5, 0.5, 0.2256], ["Si", 0.6667, 0.8333, 0.2256], ["Si", 0.5, 1.0, 0.2256], ["Si", 0.6667, 0.3333, 0.2256], ["Si", 0.8333, 0.6667, 0.2256], ["Si", 0.8333, 0.1667, 0.2256], ["C", 0.1667, 0.6667, 0.2397], ["C", 0.3333, 0.0, 0.2397], ["C", 0.1667, 0.1667, 0.2397], ["C", 0.3333, 0.5, 0.2397], ["C", 0.5, 0.8333, 0.2397], ["C", 0.5, 0.3333, 0.2397], ["C", 0.6667, 0.6667, 0.2397], ["C", 0.8333, 0.0, 0.2397], ["C", 0.6667, 0.1667, 0.2397], ["C", 0.8333, 0.5, 0.2397], ["C", 0.0, 0.8333, 0.2397], ["C", 0.0, 0.3333, 0.2397], ["H", 0.1667, 0.6667, 0.2637], ["H", 0.3333, 0.0, 0.2637], ["H", 0.1667, 0.1667, 0.2637], ["H", 0.3333, 0.5, 0.2637], ["H", 0.5, 0.8333, 0.2637], ["H", 0.5, 0.3333, 0.2637], ["H", 0.6667, 0.6667, 0.2637], ["H", 0.8333, 0.0, 0.2637], ["H", 0.6667, 0.1667, 0.2637], ["H", 0.8333, 0.5, 0.2637], ["H", 0.0, 0.8333, 0.2637], ["H", 0.0, 0.3333, 0.2637], ["Zr", 0.2791, 0.3507, 0.8384], ["O", 0.8712, 0.6671, 0.6506], ["O", 0.0795, 0.6188, 0.8433], ["O", 0.1516, 0.8284, 0.6505], ["O", 0.8434, 0.6745, 0.851], ["Si", 0.6016, 0.4441, 0.6734], ["Zr", 0.0878, 0.5989, 0.7974], ["N", 0.0041, 0.4901, 0.9598], ["O", 0.1598, 0.6288, 0.9011], ["O", 0.348, 0.3501, 0.7919], ["O", 0.0169, 0.9282, 0.8292], ["O", 0.483, 0.8297, 0.8871], ["Zr", 0.1868, 0.9178, 0.8134], ["O", 0.6177, 0.3348, 0.8649], ["O", 0.4602, 0.6652, 0.785], ["O", 0.8077, 0.1107, 0.7594], ["Zr", 0.6587, 0.0111, 0.726], ["O", 0.0144, 0.3093, 0.7085], ["O", 0.3221, 0.4317, 0.9203], ["O", 0.5145, 0.2678, 0.7683], ["O", 0.8153, 0.9783, 0.7034], ["O", 0.3032, 0.5639, 0.7117], ["O", 0.6583, 0.3551, 0.6518], ["O", 0.1656, 0.3313, 0.9634], ["O", 0.6678, 0.5625, 0.7558], ["Zr", 0.4328, 0.1056, 0.6831], ["O", 0.0683, 0.6372, 0.694], ["O", 0.0386, 0.7474, 0.7865], ["O", 0.7793, 0.869, 0.8613], ["O", 0.497, 0.3204, 0.698], ["O", 0.2767, 0.0065, 0.7109], ["Si", 0.7023, 0.2585, 0.8801], ["Zr", 0.655, 0.5461, 0.8767], ["Zr", 0.1415, 0.4995, 0.6825], ["O", 0.9853, 0.8159, 0.6994], ["Zr", 0.3827, 0.1262, 0.8675], ["O", 0.7365, 0.7681, 0.8064], ["Zr", 0.6821, 0.9834, 0.8646], ["O", 0.3205, 0.09, 0.9122], ["O", 0.6165, 0.1691, 0.713], ["Si", 0.4965, 0.5042, 0.9295], ["N", 0.4859, 0.9818, 0.6525], ["Si", 0.3654, 0.2031, 0.7873], ["O", 0.3006, 0.5432, 0.8469], ["O", 0.3466, 0.1869, 0.9629], ["Si", 0.895, 0.0699, 0.938], ["O", 0.6685, 0.8293, 0.9654], ["O", 0.5317, 0.5046, 0.8385], ["Si", 0.9065, 0.2372, 0.8285], ["Si", 0.0151, 0.7277, 0.6729], ["Si", 0.8489, 0.8173, 0.8354], ["N", 0.5049, 0.992, 0.9582], ["Zr", 0.6498, 0.9075, 0.7901], ["O", 0.0256, 0.1766, 0.9153], ["Zr", 0.3677, 0.6997, 0.7453], ["O", 0.2786, 0.7799, 0.8093], ["N", 0.3499, 0.1447, 0.8231], ["O", 0.7122, 0.555, 0.6989], ["O", 0.2445, 0.8988, 0.8599], ["Si", 0.9985, 0.8361, 0.9468], ["O", 0.3432, 0.1621, 0.6501], ["Zr", 0.7857, 0.769, 0.7236], ["O", 0.339, 0.6796, 0.6518], ["Zr", 0.3316, 0.7375, 0.8522], ["O", 0.851, 0.1524, 0.9631], ["Zr", 0.6499, 0.3794, 0.7346], ["O", 0.9998, 0.0099, 0.65], ["O", 0.339, 0.6627, 0.9605], ["N", 0.5887, 0.6546, 0.9092], ["O", 0.024, 0.8396, 0.9112], ["O", 0.5515, 0.0949, 0.8852], ["Zr", 0.9635, 0.1355, 0.6766], ["O", 0.8349, 0.1615, 0.6504], ["N", 0.8561, 0.6772, 0.9607], ["O", 0.1462, 0.8521, 0.9631], ["O", 0.8448, 0.5516, 0.8985], ["N", 0.988, 0.9913, 0.9581], ["O", 0.8001, 0.0653, 0.8186], ["O", 0.1535, 0.4969, 0.7671], ["O", 0.5191, 0.5019, 0.6519], ["O", 0.5503, 0.3954, 0.9168], ["Zr", 0.9593, 0.3245, 0.7536], ["O", 0.1467, 0.3304, 0.653], ["Zr", 0.2216, 0.2075, 0.9262], ["O", 0.4839, 0.8417, 0.7015], ["O", 0.6434, 0.8094, 0.7451], ["Zr", 0.0358, 0.7036, 0.8801], ["O", 0.2846, 0.2493, 0.8761], ["O", 0.5063, 0.5084, 0.9653], ["O", 0.9359, 0.8668, 0.7511], ["O", 0.734, 0.2843, 0.916], ["Si", 0.4858, 0.8322, 0.6651], ["Zr", 0.5593, 0.5593, 0.7933], ["O", 0.5162, 0.9325, 0.7618], ["Zr", 0.5121, 0.1546, 0.9354], ["O", 0.0116, 0.4928, 0.648], ["Zr", 0.1742, 0.5097, 0.9352], ["O", 0.626, 0.8234, 0.6513], ["O", 0.2213, 0.7568, 0.7476], ["O", 0.2363, 0.0481, 0.7724], ["O", 0.7517, 0.9863, 0.9154], ["N", 0.813, 0.2237, 0.8605], ["O", 0.8481, 0.4182, 0.7454], ["Zr", 0.8219, 0.4816, 0.9411], ["O", 0.9257, 0.3557, 0.8026], ["Zr", 0.1262, 0.8729, 0.7391], ["Zr", 0.5543, 0.8202, 0.93], ["O", 0.6531, 0.3248, 0.9659], ["O", 0.0684, 0.2605, 0.8334], ["O", 0.5361, 0.8764, 0.8308]]}, "definitions": "The barrier for holes is the channel's valence edge less the insulator's, and that for electrons is the insulator's conduction edge less the channel's. By our own rule, the glass's valence edge passes over one filled level for every 20 anions, which in oxides usually puts it 0.2 to 0.7 eV under the highest, and with nitrogen can put it further. Its conduction edge passes over up to as many empty levels that are spread over fewer than ten atoms.", "run_times": ["r²SCAN and HSE06 on the channel's crystal (8 atoms): 8 s on 16 vCPUs (Intel Xeon).", "melt, quench and vibrations of the glass with PET-MAD, 6 runs (105 atoms): 953 to 1,936 s each on 4 vCPUs (AMD EPYC, Intel Xeon).", "r²SCAN relaxation of the glass in the DFT code, 6 runs (105 atoms): 197 to 907 s each on 16 vCPUs (AMD EPYC, Intel Xeon).", "levels of the glass in the DFT code, once with HSE06 and twice with dielectric-dependent PBE0, 6 runs (105 atoms): 199 to 550 s each on 16 vCPUs (AMD EPYC, Intel Xeon).", "melt and quench of the insulator on the channel with PET-MAD, 10 runs (278 atoms): 1,479 to 4,851 s each on 16 vCPUs (AMD EPYC).", "r²SCAN relaxation of the stack in the DFT code, 10 runs (374 atoms): 189 to 527 s each on 16 vCPUs (AMD EPYC, Intel Xeon)."]}